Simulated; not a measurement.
{"formula": "Zr2Pt2Zn", "space_group": "P4/mbm", "property": "plasma frequency and Fermi velocity", "method": {"name": "r²SCAN", "program": "The DFT code and BoltzTraP2 26.3.1", "known_error": "In our tests on 28 metals, its plasma frequencies missed the measured ones by 13% in the median and were mostly too high, most of all in the magnets Fe and FeSn, at 1.7 and 2.6 times the measured."}, "notes": ["BoltzTraP2 interpolated the bands from 285 irreducible k-points. The sums over the Fermi surface are at 300 K, without spin–orbit coupling. The plasma frequency is Drude's, unscreened. All electrons are taken to have one mean free path λ, which isn't calculated. Correlations that make electrons heavier are left out."], "structure": {"cell": {"a": 7.422, "c": 3.392}, "sites": [["Zr", "4g", 0.1709, 0.6709, 0], ["Pt", "4h", 0.3678, 0.8678, 0.5], ["Zn", "2b", 0, 0, 0.5]], "relaxed_in": "r²SCAN", "starting_structure": "a calculated one from the Alexandria database"}, "values": {"plasma_frequency_eV": 4.19, "rms_fermi_velocity_1e5_m_per_s": 4.57, "resistivity_times_mean_free_path_1e-16_ohm_m2": 13.7, "lowest_plasma_frequency_eV": 3.45, "highest_plasma_frequency_eV": 5.38, "resistivity_times_mean_free_path_along_best_axis_1e-16_ohm_m2": 9.21, "resistivity_times_mean_free_path_along_worst_axis_1e-16_ohm_m2": 18.2}, "ground_state": {"method": "r²SCAN", "program": "dft", "energy_above_hull_meV_per_atom": 110, "magnetic_order": "none"}, "notes_on_the_results": {"notes": ["The plasma frequency is 3.45 eV in the ab plane and 5.38 along c, with a root mean square of 4.19. On their own k-mesh, these sums have 0.60 states per eV and atom at the Fermi level.", "The resistivity times λ is 18.2 × 10⁻¹⁶ Ω m² in the ab plane and 9.21 along c, with a harmonic mean of 13.7."]}, "run_times": {"this_property": ["r²SCAN single point with band energies (10 atoms, 224 k-points, bands at 54 k-points): 11 s on 4 vCPUs (AMD EPYC).", "r²SCAN single point with band energies, 4 runs (10 atoms, 224 k-points): from 5 s (bands at 126 k-points) to 13 s (bands at 320 k-points) on 16 vCPUs (AMD EPYC), summing to 40 s.", "BoltzTraP2, band interpolation and Boltzmann transport, 3 runs (10 atoms): from 4 s (8 bands, 54 irreducible k-points) to 5 s (9 bands, 285 irreducible k-points) on 4 vCPUs (AMD EPYC), summing to 14 s.", "Together these used 12 vCPU-minutes."]}}